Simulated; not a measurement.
{"formula": "Au2GeBi", "space_group": "Pmmn", "property": "electric field gradients and quadrupole couplings", "method": {"name": "r²SCAN", "program": "dft", "known_error": "These runs use's own PAW data, which differ from the ground state's."}, "notes": ["Spin–orbit coupling is left out, which can move the gradients at and beside Au and Bi. In our tests it moved some heavy elements' by next to nothing, and Bi's in Bi₂Se₃ by over half."], "caution": "Some of these results are doubtful; see the notes after them.", "values": {"sites": {"Au": {"Vzz_1e21_V_per_m2": -13.9, "asymmetry": 0.38, "isotope": "197Au", "quadrupole_coupling_size_MHz": 183, "highest_NQR_line_MHz": 93.9}, "Ge": {"Vzz_1e21_V_per_m2": -1.07, "asymmetry": 0.56, "isotope": "73Ge", "quadrupole_coupling_size_MHz": 5.09, "highest_NQR_line_MHz": 0.827}, "Bi": {"Vzz_1e21_V_per_m2": 9.58, "asymmetry": 0.65, "Vzz_axis": "along c", "isotope": "209Bi", "quadrupole_coupling_size_MHz": 97.8, "highest_NQR_line_MHz": 15.7}}}, "structure": {"origin_choice": 2, "cell": {"a": 4.225, "b": 5.582, "c": 7.643}, "sites": [["Au", "4e", 0.25, 0.5015, 0.211], ["Ge", "2a", 0.25, 0.25, 0.9134], ["Bi", "2b", 0.25, 0.75, 0.5791]], "relaxed_in": "r²SCAN", "starting_structure": "a calculated one from the Alexandria database"}, "ground_state": {"method": "r²SCAN", "program": "dft", "energy_above_hull_meV_per_atom": 60, "magnetic_order": "none"}, "notes_on_the_results": {"notes": ["The gradients are for atoms at rest. Vzz is the tensor's principal value of largest size. A coupling is the size of eQVzz/h, for the isotope's tabulated quadrupole moment Q (Stone, IAEA, INDC(NDS)-0833, 2021, and for Bi arXiv:2503.19488).", "At Bi, a coarser mesh of k-points changes the gradient by 5%.", "By Löwdin's projections in the DFT code, Bi's p orbital along the axis of Vzz holds 1.07 electrons, and the two across it 1.07 each on average. These counts move charge from anions to cations, so they compare only between sites with like neighbours, and to about 0.03 electron. In our tests an imbalance of under 0.2 electron followed the gradient poorly.", "The gradient at Au is less sure than the known error says. Those of linear gold(I) were 11 to 38% too small, and those of square-planar gold(III) up to 1.9 mm/s off, most of all where the measured one is near zero.", "At Au and Ge, a coarser mesh of k-points may change the gradient by up to a quarter, or by 0.04 × 10²¹ V/m² where it is small."]}, "run_times": {"this_property": ["r²SCAN single point with electric field gradients (8 atoms, 2,288 k-points): 89 s on 4 vCPUs (Intel Xeon).", "r²SCAN single point with electric field gradients on a coarser k-mesh as a check (8 atoms, 1,056 k-points): 49 s on 4 vCPUs (Intel Xeon).", "r²SCAN single point (8 atoms, 490 k-points): 36 s on 4 vCPUs (AMD EPYC).", "Together these used 12 vCPU-minutes."]}}